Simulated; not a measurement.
{"formula": "GaV4S8", "space_group": "F-43m", "property": "the elastic constants, and the bulk, shear and Young's moduli", "method": {"name": "small strains, starting from the crystal as relaxed in rVV10", "program": "VASP 6.6.1", "run_in": "rVV10", "as_run": ["VASP strained the relaxed crystal, in rVV10."], "in_general": "The cell is strained slightly along each independent direction, its atoms are relaxed, and the elastic constants are read from the stresses, in the ground state's own method and magnetic order. The moduli are Hill's means for a dense polycrystal at 0 K. They say how a perfect crystal gives at first, and nothing of when it yields or breaks. Our DFT code, VASP or ABINIT gives the forces and stresses, and our own scripts fit the constants to them. Outside our DFT code they also relax the atoms, and they correct VASP's stress for its cutoff.", "caveats": ["The ground state's runs didn't search the filling of the open d or f shell, so a state of lower energy, perhaps with a gap, may have been missed."]}, "notes": ["VASP strained the relaxed crystal, in rVV10."], "caution": "Some of these results are doubtful; see the notes after them.", "values": {"bulk_modulus_in_GPa": null, "shear_modulus_in_GPa": null, "Young's_modulus_in_GPa": null}, "structure": {"cell": {"a": 9.724}, "sites": [["Ga", "4a", 0, 0, 0], ["V", "16e", 0.3964, 0.3964, 0.3964], ["S", "16e", 0.1368, 0.1368, 0.1368], ["S", "16e", 0.6295, 0.6295, 0.6295]], "relaxed_in": "rVV10", "starting_structure": "a measured one from the Crystallography Open Database"}, "notes_on_the_results": {"notes": ["Stiffness: no reliable result. A strained cell lies 7.3 meV per atom lower than it would if its stress were linear in the strain, so the stresses give no reliable elastic constants. That can happen where a strain lets an open shell's orbitals or spins settle into another state, or where the crystal is near an instability.", "A linear fit to the stresses all the same gives, in GPa, C₁₁ = 127, C₁₂ = 53.5, C₄₄ = 35.4 (atoms relaxed under strains of about 2%). Hill's mean of those gives a bulk modulus of 78.1 GPa and a shear modulus of 36.0 GPa. These numbers may be far off, and don't count as results."]}, "run_times": {"this_calculation": ["The learned potential PET-OMat, finite-difference Hessian to precondition DFT's relaxation, 3 runs (13 atoms): 14 to 15 s each on 4 vCPUs (AMD EPYC), summing to 44 s.", "VASP, rVV10 relaxation in a fixed cell for the elastic constants, 3 runs (13 atoms, 9×9×9 k-mesh, spin-polarised): from 5.1 min (2 steps) to 70 min (7 steps) on 16 vCPUs (AMD EPYC), summing to 2.3 h.", "Together these used 36 vCPU-hours."]}}